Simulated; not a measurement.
{"formula": "V5RuGa2", "space_group": "P-4m2", "property": "electric field gradients and quadrupole couplings", "method": {"name": "r²SCAN", "program": "dft", "known_error": "In our tests on 74 crystals, none a known magnet or with a U, 83 quadrupole couplings lay typically 10% from the measured ones, but small ones can be far off, and in four salts with nearly degenerate d orbitals Fe's Mössbauer splittings were mostly 1.6 to 3 times too large."}, "notes": ["The gradients are for atoms at rest. Vzz is the tensor's principal value of largest size. A coupling is the size of eQVzz/h, for the isotope's tabulated quadrupole moment Q (Stone, IAEA, INDC(NDS)-0833, 2021). A site's number counts its element's sites in the structure's order.", "The gradients are those of the magnetic state, whose order, uneven filling of the orbitals or slight distortion can give a site a gradient or an asymmetry that the structure's symmetry forbids. Where it makes a site's atoms differ, the largest is given. An NQR line leaves out the hyperfine field of that order, which would split it."], "caution": "Some of these results are doubtful; see the notes after them.", "structure": {"cell": {"a": 4.712, "c": 4.793}, "sites": [["V", "1a", 0, 0, 0], ["V", "4k", 0.2511, 0.5, 0.2508], ["Ru", "1d", 0, 0, 0.5], ["Ga", "2g", 0, 0.5, 0.7555]], "relaxed_in": "r²SCAN", "starting_structure": "a guess, made by putting other elements into another crystal's structure, and relaxing or resizing it with learned potentials"}, "values": {"sites": {"V1": {"Vzz_1e21_V_per_m2": 1.11, "asymmetry": 0.0, "isotope": "51V", "quadrupole_coupling_size_MHz": 1.4, "highest_NQR_line_MHz": 0.299}, "V2": {"Vzz_1e21_V_per_m2": 3.57, "asymmetry": 0.1, "isotope": "51V", "quadrupole_coupling_size_MHz": 4.49, "highest_NQR_line_MHz": 0.962}, "Ru": {"Vzz_1e21_V_per_m2": 10.3, "asymmetry": 0.0, "isotope": "101Ru", "quadrupole_coupling_size_MHz": 114, "highest_NQR_line_MHz": 34.2}, "Ga": {"Vzz_1e21_V_per_m2": -1.58, "asymmetry": 0.17, "Vzz_axis": "at right angles to c", "isotope": "69Ga", "quadrupole_coupling_size_MHz": 6.52, "highest_NQR_line_MHz": 3.28}}}, "ground_state": {"method": "r²SCAN", "program": "dft", "energy_above_hull_meV_per_atom": 0, "magnetic_order": "ferromagnetic", "kind_of_order_is_decided_in_this_method": false}, "notes_on_the_results": {"notes": ["By Löwdin's projections, Ga's p orbital along the axis of Vzz holds 0.96 electrons, and the two across it 0.94 each on average. These counts move charge from anions to cations, so they compare only between sites with like neighbours, and to about 0.03 electron. In our tests an imbalance of under 0.2 electron followed the gradient poorly.", "At V1, V2 and Ru, a coarser mesh of k-points may change the gradient by up to a quarter, or by 0.04 × 10²¹ V/m² where it is small.", "The remaining notes are on the crystal's structure and ground state.", "The magnetic order is undecided, since the lowest states are too close to rank with confidence. DFT often gives a metal weak moments that the real one lacks, so this one's may not be real."]}, "run_times": {"this_property": ["r²SCAN single point with electric field gradients, 2 runs (8 atoms, spin-polarised): 2.0 min (1,764 k-points) and 2.5 min (3,718 k-points) on 16 vCPUs (AMD EPYC).", "r²SCAN single point (8 atoms, 864 k-points, spin-polarised): 5.0 min on 4 vCPUs (AMD EPYC).", "Together these used 91 vCPU-minutes."]}}